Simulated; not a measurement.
{"property": "capture of carriers at a defect's level", "host": "hexagonal La₂O₃", "formula": "La2O3", "space_group": "P-3m1", "defect": "Fe on a site of La", "symbol": "Fe_La", "level": "(+4/+3)", "series": ["Capture at the levels of Fe_La in hexagonal La₂O₃", "Capture at the (+4/+3) level of Fe_La in hexagonal La₂O₃, alone and with a neighbouring defect", "Capture at the (+4/+3) level of defects on a site of La in hexagonal La₂O₃", "Capture at the (+4/+3) level of Fe on a cation's site, in several hosts"], "method": "Every value is calculated by DFT, and not measured, in our plane-wave PAW DFT code. Each is under its method's name: the screened hybrid HSE06; DD-r²SCAN, which is r²SCAN with a share of 1/ε∞ = 0.225 of unscreened exact exchange; the middle-range hybrid HISS; or plain r²SCAN, whose gap is too narrow. The cell has 120 sites, on r²SCAN's lattice, with one mean-value k-point and smooth cutoffs centred on 510 eV (HSE06 and HISS) and 540 eV (DD-r²SCAN and r²SCAN). Each charge's start came from a search of many sites, shapes and spins in r²SCAN and HSE06. HSE06 relaxed those starts. To find two states that a downhill path joins, one charge's structure is then given the other charge and relaxed. Each method relaxed both states at those spins, and followed each along the line through the minima, with closed shells kept unpolarised. Lower electronic states were searched for at both minima's structures, and not at the other points. The points take a looser SCF tolerance than the default, which moved a test's energy by under 0.2 meV. Where the carrier leaves its orbital on the defect, the difference of the two curves is extended as a straight line. Levels have Kumagai and Oba's correction (Phys. Rev. B 89, 195205), and count from that method's own band edges. The ions beyond the cell are added, as a second vibration that a point charge displaces, to the relaxation energies, Huang–Rhys factors, light, barriers and cross-sections. Cross-sections follow Alkauskas, Yan and Van de Walle (Phys. Rev. B 90, 075202), on each method's anharmonic curves. All take HSE06's electron–phonon coupling with the bands within 26 meV of the edge, uncorrected for the cell's charge, and a point charge's Sommerfeld factor at HSE06's harmonic mean mass. That analysis is by our own code. There is no spin–orbit coupling, dispersion term, vibrational entropy or narrowing of the gap by vibrations.", "lab_check": {"result": "This kind missed most of the marks that were set before it was compared with measurements. Only its levels passed. The figures are HSE06's, mostly for Si, Ge and GaN, and no gate oxide or silicon nitride was checked.", "levels": "Passed in HSE06 and DD-r²SCAN, and missed in the other two. 55 of 57 were found, and missed by 0.13 eV on average (10% of the gap), and by up to 0.67. DD-r²SCAN's missed by 0.13, HISS's by 0.18 and r²SCAN's by 0.28. Differences within a host missed by 0.14 eV, which is 90% of their mean size, though those over 0.2 eV had the right sign in 93% of pairs. The only three in oxides (Ga₂O₃ and ZnO) were all about 0.4 eV too shallow (34 to 71% of their depth). HSE06's gaps of GaN and AlN are 8% too narrow, and the other hybrids' 5 to 16% too wide. Oxides' gaps may be further off.", "relaxation_energies": "Missed. 20 were too large by 0.17 eV on average (53% of the measured mean), as an offset and not a factor, and the other hybrids' were larger still. In GaN about 0.07 eV of that comes from how the measured ones are defined. Changes within a host were good to 28%, and those over 0.1 eV had the right sign in 96% of pairs. Ten phonon energies were 37% too low, largely as they leave out the ions beyond the cell.", "light": "Missed. All 16 energies were too low, by 0.45 eV on average (17%; DD-r²SCAN's missed by 12% and HISS's by 11%) and by up to 1.3 in ZnO, though changes over 0.2 eV within a host all had the right sign. Ten widths in GaN were within 11% on average, but their order was unreliable.", "cross_sections": "Missed badly. 30 of 44 got a value. The 16 that release under three times their relaxation energy were off by a median factor of 10, and by up to 10⁵. The other 14 were off by a median factor of about 6,000, and by up to 10¹⁰ or more, nearly all too low, as were all 7 at attractive centres.", "barriers": "Missed. The cross-sections' own had a value for only 11, which missed by 0.02 eV on average, or as much as their size. Of the 16 classical barriers on the curves, 8 were under 0.1 eV, and the rest were 0.12 to 2.3 eV. So a high barrier or a small cross-section here doesn't show that the real capture is slow."}, "known_error": "A random sample, of 69 levels of 25 defects, was repeated in HSE06 in a cell about twice as large, at one k-point. In gaps over 2 eV the levels moved by 0.3% of the gap on average, the relaxation energies by 1.5% of their mean and the barriers by 5% of theirs. In narrower gaps those were 1.3%, 7% and 27%, the last mostly in a few cases. Cross-sections typically moved under twofold, but at worst by over 10⁵ (in Ge). By the later, fuller set of those repeats, about one in nine distances between the minima, and one in seven Huang–Rhys factors, moved by 10% or more. Searching 26 crossings in all coordinates changed their barriers by about 20% of their mean, and lowered 5 by over 0.1 eV. In a small cell, VASP's HSE06 repeated 172 sums of the two relaxation energies to 0.3% of their mean in the wider gaps, and to 0.5% in the narrower. In one more it ended in another electronic state, and was 55% higher. A barrier that rests on an extended curve is rough. Searching 47 defects again, with three times the random moves, found a state that was over 0.1 eV lower at 5 of their 154 stable charges (3%), all in oxides.", "definitions": "Q is the mass-weighted distance along the straight line from the higher charge's minimum (x = 0) to the lower's (x = 1). A charge's relaxation energy is its energy at the other's structure above its own minimum. Its phonon energy is from the cell's curvature along Q about that minimum, and its Huang–Rhys factor counts the phonons in its relaxation. A barrier on the curves is the least classical energy at which the two states meet, with the carrier at its band's edge. Tunnelling or a crossing off the line can make a real activation energy far lower, and a repulsive centre's field adds to it. Marcus's is (released − λ)²/4λ, for the mean relaxation energy λ, where the two are within twofold. A capture is inverted if it releases more than the final charge's relaxation energy. Light's energies are vertical ones, between the level and that band's edge. They're given where they lie in the gap and both charges keep the carrier on the defect, and don't show that it glows. A width is at half height, for a Gaussian. It takes one vibration along the line for all those in the cell, and so is narrower than they would give wherever soft and stiff ones both take part. A cross-section is for direct capture by many phonons alone, into one final structure, and is the coefficient over √(3kT/m), with the density-of-states mass. It leaves out capture through excited or hydrogen-like states, other vibrations, Auger capture and light, so a real one can be far larger. The carrier is taken to be in its band, though many oxides trap holes by themselves. A host's atom between the sites, with an empty site beside it, has sometimes just swung aside by about 1 Å, with its bonds whole. A small v is a vacancy.", "notes_with_values_in_HSE06_unless_they_name_another_method": ["In this host HSE06 traps a hole with no defect, about 0.29 eV from its band's edge. So a defect binds one only by as much as its level is deeper than that.", "Some of these results are doubtful; see the notes after them."], "band_gap_eV": {"HSE06": 5.24, "DD-r²SCAN": 6.03, "HISS": 5.89, "r²SCAN": 4.23}, "level_above_valence_band_eV": {"HSE06": 0.23, "DD-r²SCAN": 0.47, "HISS": 0.42, "r²SCAN": -0.05}, "distance_between_the_minima_u½Å": {"HSE06": 3.08, "DD-r²SCAN": 2.87, "HISS": 3.05, "r²SCAN": 2.78}, "longest_move_of_an_atom_Å": {"HSE06": 0.44, "DD-r²SCAN": 0.37, "HISS": 0.38, "r²SCAN": 0.4}, "part_of_each_relaxation_energy_from_ions_beyond_the_cell_eV": 0.31, "states": [{"charge": 4, "net_spin_μB": 5, "structure_in_HSE06": "One Fe lies 0.69 Å from a 7-fold site of La, with 4 O at 1.68 to 1.73 Å. Of the host's other atoms, these have drawn apart: La–O from 2.45 to 3.35 Å."}, {"charge": 3, "net_spin_μB": 4, "structure_in_HSE06": "One O lies between the sites, with 1 Fe at 1.83 Å, 6 O at 2.52 to 3.14 Å and 3 La at 2.73 to 2.84 Å. One Fe lies 0.60 Å from a 7-fold site of La, with 4 O at 1.77 to 1.83 Å. A 4-fold site of O is empty, 1.23 Å from the O and 2.35 Å from the Fe. Those two atoms are 1.83 Å apart."}], "electron_capture": {"reaction": "Fe_La(+4) + e⁻ → Fe_La(+3)", "centre": "attractive", "energy_released_eV": {"HSE06": 5.01, "DD-r²SCAN": 5.56, "HISS": 5.48, "r²SCAN": 4.28}}, "hole_capture": {"reaction": "Fe_La(+3) + h⁺ → Fe_La(+4)", "centre": "repulsive", "energy_released_eV": {"HSE06": 0.23, "DD-r²SCAN": 0.47, "HISS": 0.42, "r²SCAN": -0.05}}, "agreement_between_methods": {"the_level_lies": {"in the gap's lower half": "HSE06, DD-r²SCAN and HISS", "outside the gap": "r²SCAN"}}, "atoms_in_HSE06": {"bonds_and_near_distances_that_change_most_Å_from_+4_to_+3": ["La4–O1 3.276 → 2.783", "La3–O1 3.352 → 3.808", "O1–Fe1 1.685 → 1.828", "O8–La5 2.900 → 2.759", "O8–La6 2.957 → 2.822", "O8–La7 2.950 → 2.834"], "columns": "atom | place at x = 0, in Å from the defect's middle | move to x = 1, in Å | moments at x = 0 and 1, in μB | Bader charges likewise", "nearest_atoms": ["Fe1 | 0.00 0.00 0.00 | 0.01 0.00 0.07 | 2.52 3.34 | 1.90 1.87", "O1 | 1.38 0.79 0.54 | 0.04 -0.05 0.43 | 0.13 0.12 | -0.98 -1.15", "O2 | 0.14 0.08 -1.69 | 0.02 0.01 -0.02 | 0.02 0.11 | -1.06 -1.23", "O3 | 0.17 -1.71 0.17 | 0.01 -0.05 -0.02 | 0.17 0.12 | -1.13 -1.20", "O4 | -1.40 1.00 0.16 | -0.04 0.04 -0.01 | 0.17 0.14 | -1.13 -1.23", "O5 | 0.01 2.49 2.33 | -0.01 0.02 0.01 | 0.83 0.80 | -0.85 -0.88", "O6 | -2.17 -1.24 2.33 | 0.01 0.01 -0.02 | 0.00 0.00 | -1.44 -1.44", "O7 | 2.18 -1.25 2.34 | 0.05 0.03 -0.02 | 0.83 -0.74 | -0.85 -0.92", "La1 | -1.94 1.22 -2.57 | 0.05 -0.02 0.06 | 0.01 0.01 | 2.16 2.16", "La2 | 0.09 -2.28 -2.59 | 0.01 0.05 0.05 | 0.01 0.01 | 2.16 2.16", "La3 | 2.13 1.24 -2.69 | -0.03 -0.02 -0.05 | 0.01 0.00 | 2.15 2.14", "La4 | 2.05 1.17 3.73 | -0.02 -0.02 -0.07 | 0.01 0.01 | 2.18 2.18", "O8 | 3.79 2.18 2.02 | 0.14 0.09 0.05 | -0.01 0.00 | -1.45 -1.46", "La5 | 6.00 3.46 0.64 | -0.01 -0.01 0.01 | 0.00 0.00 | 2.15 2.15", "La6 | 3.98 4.61 3.69 | 0.01 -0.03 -0.01 | 0.00 0.00 | 2.14 2.14", "La7 | 5.98 1.15 3.71 | -0.01 0.02 -0.01 | 0.00 0.00 | 2.14 2.14"]}, "host_crystal": {"primitive_cell_Å": ["3.9352 0.0000 0.0000", "-1.9676 3.4080 0.0000", "0.0000 0.0000 6.1270"], "supercell_matrix": [[2, 4, 0], [2, -2, 0], [-1, -2, -2]], "nearest_image_Å": 13.6, "means_over_directions_in_r²SCAN": {"optical_permittivity": 4.45, "static_permittivity": 26.2, "mean_longitudinal_optical_phonon_meV": 64}, "masses_of_one_band_and_valley_in_HSE06": {"electron": {"density_of_states": 1.0, "harmonic_mean": 1.0}, "hole": {"density_of_states": 2.3, "harmonic_mean": 1.9}}}, "notes_on_the_results": {"notes_with_values_in_HSE06_unless_they_name_another_method": ["The search for starts, in HSE06 or r²SCAN, met a state a little under its own lowest Fe_La(+4), at this charge or another, in which the host had rearranged further or another defect had formed. That state wasn't taken as a start.", "In r²SCAN the search's lowest Fe_La(+4) had a net spin of 1 μB, but that method's values here are at HSE06's spin.", "The search for starts, in HSE06 or r²SCAN, met a state a little under its own lowest Fe_La(+3), at this charge or another, in which the host had rearranged further or another defect had formed. That state wasn't taken as a start.", "In r²SCAN the search's lowest Fe_La(+3) had a net spin of 2 μB, but that method's values here are at HSE06's spin.", "Fe_La(+3) has opposed moments, and may be a broken-symmetry stand-in for its true spin state.", "In HSE06, DD-r²SCAN, HISS and r²SCAN the carrier couldn't be followed, since in HSE06 another atom's moment also reverses between the two states, so there are no curves.", "In r²SCAN the level lies outside the gap, so one of the two charges would give up its carrier to a band.", "With no defect, this host traps two holes in HSE06 as an O–O bond, and this level is little deeper than that, if at all. "]}, "run_times": ["HSE06 relaxation and search for lower electronic states in our DFT code, 3 runs (120 atoms): 40 to 62 s each on one H100.", "HSE06 in our DFT code: both charges' relaxations, the points of both curves, and the searches for lower electronic states (120 atoms): 363 s on one H100.", "HSE06 relaxation of the perfect supercell, and band edges in the primitive cell, in our DFT code (120 atoms): 19 s on one H200.", "DD-r²SCAN in our DFT code: both charges' relaxations, the points of both curves, and the searches for lower electronic states (120 atoms): 581 s on one H100.", "DD-r²SCAN relaxation of the perfect supercell, and band edges in the primitive cell, in our DFT code (120 atoms): 19 s on one H200.", "HISS in our DFT code: both charges' relaxations, the points of both curves, and the searches for lower electronic states (120 atoms): 604 s on one H100.", "HISS relaxation of the perfect supercell, and band edges in the primitive cell, in our DFT code (120 atoms): 31 s on one H200.", "r²SCAN in our DFT code: both charges' relaxations, the points of both curves, and the searches for lower electronic states (120 atoms): 1,534 s on 32 vCPUs (AMD EPYC 9755).", "r²SCAN relaxation of the perfect supercell, and band edges in the primitive cell, in our DFT code (120 atoms): 18 s on 32 vCPUs (AMD EPYC)."]}